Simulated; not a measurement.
{"formula": "Cs3MoBr7", "space_group": "Cm", "property": "effective masses", "method": {"name": "r²SCAN+U+rVV10 without spin–orbit coupling or phonons, as the bare bands' conductivity masses, averaged over each edge's carriers at 300 K", "program": "The DFT code and BoltzTraP2 26.3.1"}, "notes": ["A carrier's mass is the harmonic mean over directions.", "The distance to the next band is the least at one k-point, among the states within 0.1 eV of the edge.", "A density-of-states mass is that of one band with both spins which would hold as many carriers.", "The moments are held in their order, which a real crystal may have lost at 300 K. Another order, even of nearly the same energy, can halve or double a heavy mass.", "These masses can depend strongly on the U, and with the same U two codes differed by a quarter in one of our tests. Real carriers in such a crystal may hop as small polarons, which are left out.", "Coordinates of k are in the reciprocal axes of the conventional cell.", "The remaining notes are on the crystal's structure and ground state.", "r²SCAN+U+rVV10 can choose the wrong magnetic order, or give one to a crystal that really has none."], "caution": "Some of these results are doubtful; see the notes after them.", "structure": {"cell": {"a": 9.44, "b": 10.432, "c": 9.186, "beta": 109.4}, "sites": [["Cs", "2a", 0, 0, 0], ["Cs", "4b", 0.091, 0.2594, 0.5206], ["Mo", "2a", 0.5007, 0, 0.0415], ["Br", "2a", 0.3813, 0, 0.2644], ["Br", "2a", 0.603, 0, 0.8134], ["Br", "2a", 0.885, 0, 0.5912], ["Br", "4b", 0.189, 0.3298, 0.1833], ["Br", "4b", 0.3152, 0.1721, 0.9006]], "relaxed_in": "r²SCAN+U+rVV10 (U = 2.7 eV on Mo)", "starting_structure": "a calculated one from the Alexandria database"}, "values": {"electron_mass_mₑ": 3.6, "electron_masses_by_direction_mₑ": {"along b": 2.0, "at 3° from the normal to the bc plane": 3.5, "at 3° from c": 16}, "electron_density_of_states_mass_mₑ": 2.4, "effective_density_of_conduction_states_at_300_K_per_cm3": 9.4e+19, "conduction_bottom_at": "Γ", "distance_to_the_next_conduction_band_of_its_spin_eV": 2.31, "distance_to_the_conduction_bottom_of_the_other_spin_eV": 1.69, "hole_mass_mₑ": 3.4, "hole_masses_by_direction_mₑ": {"along b": 2.0, "at 6° from a": 3.3, "at 6° from the normal to the ab plane": 11}, "hole_density_of_states_mass_mₑ": 2.1, "effective_density_of_valence_states_at_300_K_per_cm3": 7.7e+19, "valence_top_at": "zone-boundary point k = (0, 1, 0)", "distance_to_the_next_valence_band_of_its_spin_eV": 0.13, "distance_to_the_valence_top_of_the_other_spin_eV": 0.25}, "ground_state": {"method": "r²SCAN+U+rVV10", "program": "dft", "energy_above_hull_meV_per_atom": 95, "magnetic_order": "ferromagnetic", "kind_of_order_is_decided_in_this_method": false}, "notes_on_the_results": {"notes": ["The gap of these bands, 0.62 eV, is well under HSE06's, 1.17, so their edges may be other states than the real ones, or have other shapes.", "The remaining notes are on the crystal's structure and ground state.", "The magnetic order is undecided, since the lowest states are too close to rank with confidence.", "The gap in r²SCAN+U+rVV10 may be too narrow, but a U on Mo or W can also open a gap in a crystal that is really a metal."], "on_the_method": {"known_error": "We have no test on magnets or on bands as narrow as its electrons' and holes', whose masses depend strongly on the functional and the U, and whose real carriers often hop as small polarons."}}, "run_times": {"this_property": ["r²SCAN+U+rVV10 single point with band energies, 5 runs (11 atoms, 96 k-points, spin-polarised): from 27 s (bands at 44 k-points) to 3.5 min (bands at 320 k-points) on 16 vCPUs (Intel Xeon), summing to 8.8 min.", "BoltzTraP2, band interpolation and Boltzmann transport (11 atoms, 10 bands, 299 irreducible k-points): 5 s on 4 vCPUs (AMD EPYC).", "Together these used 2.3 vCPU-hours."]}}